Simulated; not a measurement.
{"formula": "Ba2BiGeS5", "space_group": "Cmc2_1", "property": "Bader charges", "method": {"name": "r²SCAN+rVV10, with Bader's analysis of the density", "program": "our DFT code", "known_error": "In our tests on over 100 crystals, our DFT code's and VASP's mean charges of an element differed by 0.01 e in the median, and by about 0.3 e at most, in perchlorates, where our DFT code's match a calculation with all the electrons."}, "notes": ["Sites are numbered by element in the order of the structure's list, and are given only where an element's atoms differ by 0.05 e or more.", "A Bader charge is not an oxidation state: in a salt it's usually smaller, and in an alloy it also counts how the atoms share the space.", "Our own script averages the atoms' charges, and gives any maximum of the density on a bond between two like atoms of a non-metal or metalloid to those atoms.", "Electrons between the atoms, as in an electride, count as an atom's unless the density has a maximum there.", "The values leave out spin–orbit coupling."], "values": {"mean_charges_e": {"Ba": 1.5, "Bi": 1.33, "Ge": 1.05, "S": -1.08}, "charges_of_unlike_sites_e": {"S1": -0.9, "S2": -1.13, "S3": -1.05, "S4": -1.17, "S5": -1.13}, "mean_basin_volumes_Å3": {"Ba": 26.2, "Bi": 23.0, "Ge": 15.9, "S": 30.0}}, "structure": {"cell": {"a": 4.358, "b": 17.699, "c": 12.523}, "sites": [["Ba", "4a", 0, 0.114, 0], ["Ba", "4a", 0, 0.1283, 0.3595], ["Bi", "4a", 0, 0.2041, 0.6561], ["Ge", "4a", 0, 0.4518, 0.2568], ["S", "4a", 0, 0.0286, 0.6872], ["S", "4a", 0, 0.2927, 0.0143], ["S", "4a", 0, 0.3242, 0.3124], ["S", "4a", 0, 0.3489, 0.6787], ["S", "4a", 0, 0.4947, 0.9204]], "relaxed_in": "r²SCAN+rVV10", "starting_structure": "a calculated one from the Alexandria database"}, "ground_state": {"method": "r²SCAN+rVV10", "program": "our DFT code", "energy_above_hull_meV_per_atom": 44, "magnetic_order": "none"}, "notes_on_the_results": {"notes": ["The remaining notes are on the crystal's structure and ground state.", "Spin–orbit coupling takes the ground state's density of states at the Fermi level from 0.04 to 0.10 per eV per atom."]}, "run_times": {"this_property": ["Our DFT code, r²SCAN+rVV10 single point with Bader charges (18 atoms, 180 k-points): 38 s on 16 vCPUs (AMD EPYC)."]}}